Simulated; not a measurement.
{"material": "amorphous SiO₂/largely crystalline HfO₂ with an oxide layer of 75% Dy and 25% Y", "family": "dipole layers between amorphous silica and largely crystalline hafnia", "design": {"dopant": "Y", "codopant": "Dy", "share": 75}, "added_cations_1e14_per_cm2": {"Dy": 5.44, "Y": 1.81}, "method": "Learned potentials made this structure. NEP89 quenched the two films, and PET-MAD relaxed them, and then, with every mass set to 25 u, melted the middle of the stack at 5000 K, held it at 3200 K for 4.5 ps, cooled it to 1400 K in 9 ps and then to 100 K, and relaxed it. r²SCAN in our DFT code at 500 eV (PAW, Γ point, dipole correction) then relaxed it for up to 12 steps, towards 0.12 eV/Å. Atoms tagged 0 stayed where the potentials put them, and those tagged 2 moved as one body. The undoped stacks' and crystalline oxides' values were calculated beforehand in our DFT code, with the same PAW files. A threshold shift is the vacuum step of a blank, which is the same stack with a layer of HfO₂, less this stack's. The learned potential is poor for open 4f shells, so it melted Y in place of Dy, and only the DFT relaxation tells the two apart. There Dy is trivalent, with its 4f electrons held in the core, so their levels are left out of the gap.", "check_against_measurements": "This method missed its check: for six elements, differences between mean shifts were 0.32 V off, where 0.25 was allowed and predicting no change gives 0.44. That supports a large change's direction, and not its size. The other quantities are unchecked. Measured with Dy alone, in other stacks: about −0.25 V from a 1 nm cap, of which an unknown share reached the interface (Van Elshocht et al., Journal of Vacuum Science and Technology B 27, 209, 2009). Measured with Y alone, in other stacks: −0.14 V for 0.1 nm of its oxide, and −0.22 V for 0.7 nm (Zheng et al., IEEE Transactions on Electron Devices, 2022).", "limits": "There is no silicon channel, gate metal or fixed charge, and the layer was put at the interface by hand. The potentials have no explicit long-range electrostatics. PET-MAD's energies favour large dipoles more than r²SCAN's do, so it probably exaggerates differences between layers. The slab's free faces can set its gap. The melt's height is fixed by an assumed volume for each oxide, which the added thickness mostly repeats.", "note": "This is one small glass. Its step scatters from glass to glass by 0.6 to 1.2 V, depending on the layer, so only the mean of many is a prediction. A state's shares are as our DFT code divides it among the atoms, and another division would give other shares.", "caution": "Some of these results are doubtful; see the notes after them.", "zero_of_the_shifts": "The blank only adds HfO₂ to HfO₂, which should shift nothing, yet its vacuum step lies 0.26 ± 0.05 V from that of the stack with no layer, for an unknown cause. So the zero of these shifts is unsure by about that much, and those from the blank were mostly more negative than the measured ones.", "threshold_shift_of_all_cells_V": {"mean": -0.321, "standard_error": 0.068, "cells": 128, "mean_from_the_stack_with_no_layer": -0.056}, "r2SCAN": {"vacuum_step_hafnia_less_silica_eV": -0.582, "slab_gap_eV": 4.286, "highest_filled_state_shares": {"O": 0.95, "Si": 0.0, "Hf": 0.05, "Dy": 0.0, "Y": 0.0}, "lowest_empty_state_shares": {"O": 0.63, "Si": 0.12, "Hf": 0.07, "Dy": 0.18, "Y": 0.01}, "threshold_shift_V": -0.425, "largest_force_left_eV_per_angstrom": 0.778, "dopants": {"Dy": {"effective_coordination_number": 5.34, "oxygen_bond_angstrom": 2.252, "share_of_its_oxygens_on_Si": 0.46, "share_of_its_oxygens_on_Hf": 0.5}, "Y": {"effective_coordination_number": 6.4, "oxygen_bond_angstrom": 2.344, "share_of_its_oxygens_on_Si": 0.36, "share_of_its_oxygens_on_Hf": 0.55}}, "Si_O_Si_bridges": 43, "oxygens_on_one_Si": 11, "O_O_bonds": 0}, "structure_from_the_learned_potentials": {"cell_angstrom": [10.5, 10.5, 29.0], "elements": "O Si O Si O O O O O O Si O Si O O O O Si O Si O O O Si O O Si O O O O Si Si Si O O Si O Si O O O O O O O Si Si Si O Si O Si Si O Si O O O O Si O Si Si O O O O O O Si O O Hf O O Hf Hf Hf Hf O Hf O O Hf O Hf Hf Hf Hf O Hf O O O Hf O O Hf Hf O O O O O O O O O O O Hf Hf O O O O O Hf O Hf Hf O Hf Hf O O O Hf O O O O O O O Hf O O O O O O O O O Dy Dy O Dy O Y O Dy O O Dy Y Dy O O O O O", "tags": "01110011101001001010010001100110000011100011000111010000011110111111101121121222211212222111122112211222212212121121222121121112222112111112121111111111111111111111", "positions_angstrom": [[3.092, 1.121, 7.515], [8.001, 8.135, 10.622], [5.393, 5.647, 9.725], [3.254, 10.235, 13.857], [2.183, 6.984, 5.723], [3.866, 6.94, 7.764], [1.675, 2.446, 9.287], [9.528, 7.842, 10.096], [4.09, 2.999, 10.211], [9.058, 6.115, 8.433], [2.916, 0.147, 10.967], [5.565, 9.463, 7.356], [1.804, 0.98, 8.48], [10.364, 3.277, 13.841], [3.583, 2.873, 5.701], [0.832, 9.074, 6.362], [8.808, 0.966, 9.943], [8.568, 6.41, 6.922], [2.033, 10.328, 9.626], [7.041, 9.083, 7.918], [3.903, 4.361, 7.998], [7.094, 6.919, 11.303], [1.005, 6.893, 8.035], [4.42, 4.039, 6.483], [9.868, 6.897, 6.033], [1.878, 9.676, 14.511], [5.195, 1.837, 10.464], [9.535, 0.22, 5.354], [8.294, 2.97, 7.983], [2.334, 1.574, 11.569], [3.004, 9.716, 12.263], [8.001, 0.454, 5.887], [0.483, 0.132, 6.089], [3.167, 1.306, 5.909], [6.786, 10.088, 5.149], [8.024, 4.979, 6.3], [2.873, 5.71, 11.615], [6.499, 4.562, 12.24], [7.223, 2.861, 12.236], [7.524, 7.674, 7.164], [7.779, 2.079, 5.708], [0.487, 0.898, 7.535], [7.048, 8.786, 9.475], [7.372, 2.993, 13.89], [7.997, 10.326, 7.416], [5.934, 3.531, 6.69], [3.774, 6.914, 6.12], [7.969, 2.288, 9.461], [2.526, 2.872, 10.601], [10.398, 0.249, 12.016], [7.532, 3.424, 6.632], [2.224, 4.14, 11.591], [3.947, 5.738, 8.871], [5.308, 9.598, 5.759], [4.627, 8.132, 5.408], [0.841, 7.464, 6.511], [4.285, 0.281, 5.342], [6.376, 1.885, 9.378], [4.43, 0.416, 10.428], [8.182, 9.352, 11.671], [8.909, 0.319, 11.477], [4.343, 5.45, 5.655], [10.332, 6.603, 9.272], [5.9, 5.765, 11.281], [8.067, 3.261, 10.818], [1.826, 6.392, 12.618], [0.2, 5.553, 10.396], [2.865, 6.047, 10.022], [7.971, 1.258, 12.44], [1.712, 0.873, 5.277], [1.243, 4.713, 19.138], [5.749, 2.124, 11.965], [3.78, 3.141, 21.845], [8.977, 6.678, 19.727], [8.005, 8.357, 20.291], [8.98, 8.387, 23.799], [3.256, 5.583, 16.793], [10.277, 3.136, 23.427], [2.366, 8.389, 22.326], [5.029, 3.137, 23.429], [6.501, 10.137, 22.037], [6.977, 1.446, 18.361], [5.29, 8.631, 19.708], [9.03, 6.636, 21.841], [9.381, 9.868, 19.711], [8.98, 1.389, 23.799], [10.277, 6.636, 23.427], [10.278, 10.136, 23.428], [7.614, 1.386, 22.324], [9.052, 10.012, 16.416], [2.683, 8.357, 20.234], [3.297, 2.471, 15.793], [0.724, 3.223, 18.718], [9.029, 10.135, 21.842], [3.731, 8.389, 23.803], [4.237, 3.18, 19.495], [1.535, 1.784, 16.477], [3.731, 4.893, 23.803], [2.365, 4.89, 22.328], [4.308, 6.979, 19.841], [8.409, 3.127, 18.003], [0.922, 4.887, 23.849], [3.731, 1.39, 23.802], [8.981, 4.888, 23.8], [1.252, 6.638, 22.038], [7.85, 4.839, 20.063], [9.031, 3.137, 21.841], [6.174, 8.386, 23.847], [10.348, 1.224, 19.865], [6.502, 3.136, 22.038], [2.565, 4.72, 20.11], [5.028, 10.136, 23.428], [1.384, 1.218, 18.395], [8.043, 10.124, 18.259], [6.173, 1.386, 23.85], [7.681, 9.039, 15.326], [1.252, 3.137, 22.04], [1.252, 10.139, 22.039], [7.615, 4.886, 22.324], [7.861, 1.576, 20.167], [2.364, 1.388, 22.328], [6.826, 4.867, 17.987], [3.299, 3.459, 17.748], [7.614, 8.387, 22.324], [3.931, 10.086, 19.747], [5.312, 5.462, 16.645], [5.187, 1.136, 19.344], [3.78, 10.138, 21.844], [5.028, 6.636, 23.427], [6.501, 6.636, 22.037], [3.781, 6.64, 21.843], [8.12, 6.509, 17.908], [1.4, 5.681, 17.875], [0.923, 8.387, 23.851], [9.734, 6.395, 13.962], [2.72, 1.513, 20.056], [9.385, 3.095, 19.789], [10.393, 5.092, 19.977], [5.233, 2.251, 15.382], [0.923, 1.386, 23.851], [5.168, 5.14, 19.452], [6.173, 4.886, 23.849], [10.396, 8.084, 19.375], [5.852, 3.116, 18.19], [9.681, 0.832, 15.116], [0.109, 10.186, 17.906], [0.731, 1.259, 13.699], [8.434, 6.959, 15.644], [10.182, 8.225, 16.149], [10.469, 5.001, 12.476], [7.509, 1.189, 16.354], [1.516, 8.209, 17.81], [4.736, 9.92, 14.318], [8.903, 2.933, 15.542], [3.546, 7.129, 18.061], [4.435, 5.961, 12.106], [6.553, 0.564, 14.45], [1.042, 7.686, 14.321], [5.724, 4.292, 14.718], [2.744, 10.147, 18.135], [7.628, 4.768, 15.909], [2.33, 6.985, 15.788], [2.977, 1.359, 14.078], [3.377, 4.3, 15.107]]}, "structure_after_r2SCAN": {"cell_angstrom": [10.5, 10.5, 29.0], "elements": "O Si O Si O O O O O O Si O Si O O O O Si O Si O O O Si O O Si O O O O Si Si Si O O Si O Si O O O O O O O Si Si Si O Si O Si Si O Si O O O O Si O Si Si O O O O O O Si O O Hf O O Hf Hf Hf Hf O Hf O O Hf O Hf Hf Hf Hf O Hf O O O Hf O O Hf Hf O O O O O O O O O O O Hf Hf O O O O O Hf O Hf Hf O Hf Hf O O O Hf O O O O O O O Hf O O O O O O O O O Dy Dy O Dy O Y O Dy O O Dy Y Dy O O O O O", "tags": "01110011101001001010010001100110000011100011000111010000011110111111101121121222211212222111122112211222212212121121222121121112222112111112121111111111111111111111", "positions_angstrom": [[3.092, 1.121, 7.515], [8.09, 8.156, 10.631], [5.426, 5.711, 9.634], [3.367, 10.477, 13.896], [2.183, 6.984, 5.723], [3.866, 6.94, 7.764], [1.741, 2.474, 9.24], [9.621, 7.718, 10.194], [4.21, 2.852, 10.126], [9.058, 6.115, 8.433], [2.883, 0.164, 11.007], [5.565, 9.463, 7.356], [1.804, 0.98, 8.48], [10.498, 3.682, 13.546], [3.583, 2.873, 5.701], [0.832, 9.074, 6.362], [9.066, 0.997, 9.967], [8.568, 6.41, 6.922], [2.041, 10.336, 9.64], [7.041, 9.083, 7.918], [3.903, 4.361, 7.998], [7.127, 6.984, 11.285], [1.005, 6.893, 8.035], [4.42, 4.039, 6.483], [9.868, 6.897, 6.033], [2.018, 10.098, 14.734], [5.297, 1.705, 10.486], [9.535, 0.22, 5.354], [8.294, 2.97, 7.983], [2.322, 1.634, 11.498], [2.826, 9.782, 12.365], [8.001, 0.454, 5.887], [0.483, 0.132, 6.089], [3.167, 1.306, 5.909], [6.786, 10.088, 5.149], [8.024, 4.979, 6.3], [2.94, 5.797, 11.579], [6.498, 4.591, 12.004], [7.35, 2.961, 12.079], [7.524, 7.674, 7.164], [7.779, 2.079, 5.708], [0.487, 0.898, 7.535], [7.151, 8.791, 9.465], [7.576, 3.261, 13.661], [7.997, 10.326, 7.416], [5.934, 3.531, 6.69], [3.774, 6.914, 6.12], [8.079, 2.208, 9.434], [2.641, 2.907, 10.526], [10.528, 0.108, 12.216], [7.532, 3.424, 6.632], [2.465, 4.186, 11.525], [3.947, 5.738, 8.871], [5.308, 9.598, 5.759], [4.627, 8.132, 5.408], [0.841, 7.464, 6.511], [4.285, 0.281, 5.342], [6.521, 1.646, 9.434], [4.449, 0.33, 10.592], [8.292, 9.409, 11.619], [9.093, 0.344, 11.521], [4.343, 5.45, 5.655], [10.375, 6.527, 9.234], [5.928, 5.858, 11.17], [8.129, 3.306, 10.661], [1.832, 6.582, 12.4], [0.31, 5.372, 10.204], [2.899, 6.128, 9.992], [8.135, 1.364, 12.348], [1.712, 0.873, 5.277], [1.504, 5.318, 18.554], [5.895, 2.107, 11.944], [4.082, 3.773, 21.329], [9.237, 7.308, 19.183], [8.326, 8.982, 19.791], [9.283, 9.019, 23.284], [3.34, 6.362, 16.009], [10.579, 3.768, 22.912], [2.668, 9.021, 21.811], [5.331, 3.769, 22.914], [6.803, 10.769, 21.522], [7.219, 2.02, 17.988], [5.447, 9.167, 19.056], [9.332, 7.268, 21.326], [9.753, 10.45, 19.232], [9.282, 2.021, 23.284], [10.579, 7.268, 22.912], [10.581, 10.768, 22.913], [7.916, 2.019, 21.808], [9.161, 10.5, 16.05], [2.906, 9.042, 19.729], [3.464, 2.916, 15.462], [0.95, 3.822, 18.261], [9.331, 10.767, 21.327], [4.034, 9.022, 23.287], [4.488, 3.663, 19.102], [1.511, 2.394, 15.832], [4.033, 5.525, 23.288], [2.667, 5.522, 21.812], [4.368, 7.577, 19.222], [8.663, 3.61, 17.54], [1.224, 5.519, 23.334], [4.033, 2.022, 23.286], [9.283, 5.52, 23.285], [1.554, 7.271, 21.523], [8.114, 5.448, 19.553], [9.333, 3.769, 21.326], [6.476, 9.018, 23.332], [10.652, 1.83, 19.35], [6.805, 3.768, 21.523], [2.818, 5.388, 19.526], [5.331, 10.768, 22.913], [1.658, 1.923, 17.879], [8.314, 10.725, 17.915], [6.475, 2.018, 23.335], [7.726, 9.546, 14.993], [1.554, 3.769, 21.525], [1.554, 10.771, 21.524], [7.918, 5.519, 21.808], [8.16, 2.228, 19.724], [2.666, 2.02, 21.812], [6.922, 5.512, 17.535], [3.426, 3.346, 17.457], [7.916, 9.019, 21.809], [4.15, 10.678, 19.226], [5.424, 6.039, 16.132], [5.473, 1.734, 19.033], [4.082, 10.77, 21.328], [5.33, 7.268, 22.912], [6.803, 7.268, 21.522], [4.083, 7.272, 21.328], [8.266, 7.104, 17.413], [1.68, 5.982, 17.1], [1.225, 9.019, 23.336], [9.75, 7.04, 13.472], [2.963, 2.06, 19.654], [9.639, 3.721, 19.292], [10.671, 5.779, 19.357], [5.379, 2.667, 15.028], [1.225, 2.018, 23.336], [5.341, 5.788, 18.893], [6.475, 5.518, 23.334], [10.653, 8.668, 18.69], [6.094, 3.705, 17.77], [9.724, 1.287, 14.742], [0.37, 10.858, 17.346], [0.937, 1.722, 13.619], [8.494, 7.496, 15.187], [10.266, 8.769, 15.605], [10.433, 5.406, 12.314], [7.625, 1.65, 16.011], [1.719, 9.068, 16.91], [4.856, 10.09, 14.192], [9.079, 3.371, 15.286], [3.562, 7.793, 17.432], [4.51, 6.089, 12.048], [6.61, 0.902, 14.206], [0.961, 8.464, 13.559], [5.903, 4.667, 14.369], [3.059, 10.911, 17.529], [7.764, 5.264, 15.479], [2.439, 7.604, 14.943], [3.203, 1.603, 13.856], [3.547, 4.704, 14.705]]}, "notes_on_the_results": {"known_limit": "Where our DFT code holds a lanthanide's 4f shell in the core, it uses pslibrary's PAW files with an added f projector. That projector was set by agreement with VASP, so a repeat in VASP isn't wholly independent. "}, "run_times": ["melt and quench of 2 cells with the learned potential PET-MAD, 64 runs (164 atoms): 2,912 to 4,964 s each on 4 vCPUs (AMD EPYC, Intel Xeon).", "r²SCAN relaxation in our DFT code, 128 runs (164 atoms): 131 to 1,145 s each on 16 vCPUs (AMD EPYC, Intel Xeon).", "HSE06 single point in our DFT code, 4 runs (164 atoms): 548 to 1,209 s each on 16 vCPUs (AMD EPYC, Intel Xeon)."]}